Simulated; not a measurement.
{"formula": "Na2BeS2", "space_group": "Ibam", "property": "electric field gradients and quadrupole couplings", "method": {"name": "r²SCAN", "program": "dft", "known_error": "In our tests on 74 crystals, 83 quadrupole couplings of various elements lay typically 10% from the measured ones, and within 25% four times in five, though small ones can be far off."}, "notes": ["The gradients are for atoms at rest. Vzz is the tensor's principal value of largest size. A coupling is the size of eQVzz/h, for the isotope's tabulated quadrupole moment Q (Stone, IAEA, INDC(NDS)-0833, 2021).", "The remaining notes are on the crystal's structure and ground state.", "The gap in r²SCAN is typically 20 to 30% too narrow, by our tests."], "values": {"sites": {"Na": {"Vzz_1e21_V_per_m2": -0.63, "asymmetry": 0.43, "Vzz_axis": "along b (towards a neighbouring S)", "isotope": "23Na", "quadrupole_coupling_size_MHz": 1.6, "highest_NQR_line_MHz": 0.823}, "Be": {"Vzz_1e21_V_per_m2": 0.006, "asymmetry": 0.54, "isotope": "9Be", "quadrupole_coupling_size_MHz": 0.0083, "highest_NQR_line_MHz": 0.0043}, "S": {"Vzz_1e21_V_per_m2": -4.24, "asymmetry": 0.13, "isotope": "33S", "quadrupole_coupling_size_MHz": 7.11, "highest_NQR_line_MHz": 3.56}}}, "structure": {"cell": {"a": 5.966, "b": 11.165, "c": 5.499}, "sites": [["Na", "8j", 0.1674, 0.3555, 0], ["Be", "4a", 0, 0, 0.25], ["S", "8j", 0.1927, 0.1047, 0]], "relaxed_in": "r²SCAN", "starting_structure": "a calculated one, made by putting other elements into a structure from the Materials Project or the Crystallography Open Database and relaxing it with the learned potential PET-OMat"}, "ground_state": {"method": "r²SCAN", "program": "dft", "energy_above_hull_meV_per_atom": 0, "magnetic_order": "none"}, "run_times": {"this_property": ["r²SCAN single point with electric field gradients (10 atoms, 240 k-points): 18 s on 4 vCPUs (Intel Xeon)."]}}